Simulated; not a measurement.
{"formula": "LaRu4P12", "space_group": "Im-3", "property": "relaxed structure and ground state", "method": {"name": "revPBE+D3", "program": "dft", "in_general": "The crystal is relaxed with density functional theory in a plane-wave PAW code, using revPBE+D3, with spin. That is revPBE, a GGA functional, with the D3(BJ) correction for dispersion forces. DFT starts from a learned potential's guess (PET-MAD or PET-OMat) where that lies near the starting structure, and from the starting structure too where the guess goes far. A few collinear magnetic orders are tried wherever a moment survives, and the relaxation keeps the starting symmetry unless such an order lowers it. All this is at 0 K, for perfectly ordered crystals, without zero-point energy, spin–orbit coupling or a Hubbard U."}, "values": {"volume_Å3_per_atom": 14.9, "density_g_per_cm3": 6.0, "formation_energy_eV_per_atom": -0.831, "band_gap_eV": 0.0, "magnetic_order": "none"}, "structure": {"cell": {"a": 7.971}, "sites": [["La", "2a", 0, 0, 0], ["Ru", "8c", 0.25, 0.25, 0.25], ["P", "24g", 0, 0.1443, 0.3587]], "relaxed_in": "revPBE+D3", "starting_structure": "a calculated one from the Materials Project", "before_relaxation": {"space_group": "Im-3", "cell": {"a": 8.08}, "sites": [["La", "2a", 0, 0, 0], ["Ru", "8c", 0.25, 0.25, 0.25], ["P", "24g", 0, 0.1437, 0.3586]]}}, "notes_on_the_results": {"notes": ["Relaxed LaRu₄P₁₂: space group Im-3, 17 atoms in the primitive cell, 14.90 Å³ per atom, 6.00 g/cm³", "Neighbours: La has 12 P at 3.08 Å and 8 Ru at 3.45 Å. Ru has 6 P at 2.33 Å and 2 La at 3.45 Å [RuP₆ octahedron, angles 82 to 98°]. P has 2 P at 2.25 and 2.30 Å, 2 Ru at 2.33 Å and 1 La at 3.08 Å. The shortest Ru–Ru distance is 3.99 Å.", "Formation energy: −0.831 eV per atom, from double hcp La (space group P6_3/mmc), hcp Ru (space group P6_3/mmc) and black P (space group Cmce; measured enthalpies usually start from red P or else from white P, which lies higher).", "Magnetism: no moments survive from a start with parallel spins.", "Band gap (revPBE+D3): none, so it is a metal. The density of states at the Fermi level, averaged over about 0.1 eV, is 0.27 per eV per atom."]}, "run_times": {"this_calculation": ["revPBE+D3 single point, 4 runs (17 atoms): from 6 s (5×5×5 k-mesh, light settings) to 16 s (7×7×7 k-mesh) on 4 vCPUs (Intel Xeon), summing to 45 s.", "revPBE+D3 relaxation (17 atoms, 6×6×6 k-mesh, 5 steps): 6 s on 16 vCPUs (AMD EPYC).", "revPBE+D3 single point with band energies (17 atoms, 6×6×6 k-mesh, bands at 57 k-points): 10 s on 4 vCPUs (AMD EPYC).", "s-dftd3, D3 dispersion energies at several volumes (17 atoms): 1 s on 4 vCPUs (Intel Xeon).", "Together these used 5.3 vCPU-minutes."]}}